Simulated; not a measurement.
{"formula": "LaCuP2", "space_group": "P4/nmm", "property": "electric field gradients and quadrupole couplings", "method": {"name": "r²SCAN", "program": "dft", "known_error": "In our tests on 74 crystals, 83 quadrupole couplings of various elements lay typically 10% from the measured ones, and within 25% four times in five, though small ones can be far off."}, "notes": ["The gradients are for atoms at rest. Vzz is the tensor's principal value of largest size. A coupling is the size of eQVzz/h, for the isotope's tabulated quadrupole moment Q (Stone, IAEA, INDC(NDS)-0833, 2021). A site's number counts its element's sites in the structure's order."], "caution": "Some of these results are doubtful; see the notes after them.", "structure": {"origin_choice": 2, "cell": {"a": 3.843, "c": 10.289}, "sites": [["La", "2c", 0.25, 0.25, 0.2651], ["Cu", "2a", 0.75, 0.25, 0], ["P", "2b", 0.75, 0.25, 0.5], ["P", "2c", 0.25, 0.25, 0.8637]], "relaxed_in": "r²SCAN", "starting_structure": "a calculated one from the Alexandria database"}, "values": {"sites": {"La": {"Vzz_1e21_V_per_m2": -2.23, "asymmetry": 0.0, "isotope": "139La", "quadrupole_coupling_size_MHz": 11.1, "highest_NQR_line_MHz": 2.38}, "Cu": {"Vzz_1e21_V_per_m2": 0.87, "asymmetry": 0.0, "Vzz_axis": "along c", "isotope": "63Cu", "quadrupole_coupling_size_MHz": 4.61, "highest_NQR_line_MHz": 2.31}, "P1": {"Vzz_1e21_V_per_m2": -14.4, "asymmetry": 0.0}, "P2": {"Vzz_1e21_V_per_m2": 0.4, "asymmetry": 0.0}}}, "ground_state": {"method": "r²SCAN", "program": "dft", "energy_above_hull_meV_per_atom": 41, "magnetic_order": "none"}, "notes_on_the_results": {"notes": ["By Löwdin's projections, Cu's d orbitals hold 9.70 electrons, and dxy + dx²−y² − (dxz + dyz)/2 − dz² is +0.04, with z along the axis of Vzz. These counts move charge from anions to cations, so they compare only between sites with like neighbours, and to about 0.03 electron. A positive imbalance makes Vzz more positive, but uneven p orbitals, which aren't counted, often outweigh it.", "At La, P1 and P2, a coarser mesh of k-points may change the gradient by up to a quarter, or by 0.04 × 10²¹ V/m² where it is small.", "The remaining notes are on the crystal's structure and ground state.", "The crystal lies 41 meV per atom above another structure of this formula, one built by analogy in space group Pnma."]}, "run_times": {"this_property": ["r²SCAN single point with electric field gradients (8 atoms, 2,560 k-points): 10 s on 16 vCPUs (AMD EPYC).", "r²SCAN single point with electric field gradients (8 atoms, 1,296 k-points): 27 s on 4 vCPUs (AMD EPYC).", "r²SCAN single point (8 atoms, 588 k-points): 19 s on 4 vCPUs (AMD EPYC).", "Together these used 5.7 vCPU-minutes."]}}